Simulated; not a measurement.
{"formula": "NaTl2InCl6", "space_group": "I4/m", "property": "band gap", "method": {"name": "HSE06, without phonons or spin–orbit coupling, but for the values that name the coupling", "program": "dft"}, "notes": ["The change that spin–orbit coupling makes to the gap is from HSE06 made self-consistent with it.", "In our tests on five halides of Tl or Pb, HSE06's gap with the coupling was 0.4 to 1.0 eV narrower than the measured one.", "Coordinates of k are in the reciprocal axes of the conventional cell."], "structure": {"cell": {"a": 7.118, "c": 10.543}, "sites": [["Na", "2a", 0, 0, 0], ["Tl", "4d", 0, 0.5, 0.25], ["In", "2b", 0, 0, 0.5], ["Cl", "4e", 0, 0, 0.26], ["Cl", "8h", 0.1982, 0.319, 0]], "relaxed_in": "r²SCAN+rVV10", "starting_structure": "a calculated one from the Open Quantum Materials Database"}, "values": {"band_gap_eV": 4.49, "gap_type": "indirect", "valence_top_at": "zone-boundary point k = (0, 0, 1)", "conduction_bottom_at": "Γ", "least_direct_gap_eV": 4.85, "least_direct_gap_at": "Γ", "band_gap_with_spin_orbit_eV": 4.48, "least_direct_gap_with_spin_orbit_eV": 4.85}, "ground_state": {"method": "r²SCAN+rVV10", "program": "dft", "energy_above_hull_meV_per_atom": 5, "band_gap_eV": 3.85, "band_gap_with_spin_orbit_eV": 3.85, "magnetic_order": "none"}, "notes_on_the_results": {"notes": ["The remaining notes are on the crystal's structure and ground state.", "The crystal lies 5 meV per atom above another structure of this formula, one from Alexandria in space group P2_1/c."], "on_the_method": {"known_error": "In our tests on ten ionic halides to which it gave 4 to 6 eV, HSE06 was 1.1 to 2.6 eV narrower than the measured band gap."}}, "run_times": {"this_property": ["HSE06 single point with band energies, 2 runs (10 atoms): 13 s (16 k-points, bands at 1 k-point) and 18 s (3×3×3 k-mesh, bands at 6 k-points) on 16 vCPUs (Intel Xeon).", "HSE06+SOC single point with band energies (10 atoms, 16 k-points, bands at 1 k-point): 99 s on 16 vCPUs (Intel Xeon).", "Together these used 35 vCPU-minutes."]}}